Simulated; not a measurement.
{"formula": "Sr3Ca2Al5Sn", "space_group": "P-6m2", "property": "electric field gradients and quadrupole couplings", "method": {"name": "r²SCAN", "program": "dft", "known_error": "In our tests on 74 crystals, 83 quadrupole couplings of various elements lay typically 10% from the measured ones, and within 25% four times in five, though small ones can be far off."}, "notes": ["The gradients are for atoms at rest. Vzz is the tensor's principal value of largest size. A coupling is the size of eQVzz/h, for the isotope's tabulated quadrupole moment Q (Stone, IAEA, INDC(NDS)-0833, 2021). A site's number counts its element's sites in the structure's order.", "Spin–orbit coupling is left out, which can move the gradients at and beside Sn. In our tests it moved some heavy elements' by next to nothing, and Bi's in Bi₂Se₃ by over half."], "caution": "Some of these results are doubtful; see the notes after them.", "values": {"sites": {"Sr1": {"Vzz_1e21_V_per_m2": -3.08, "asymmetry": 0.0, "isotope": "87Sr", "quadrupole_coupling_size_MHz": 22.7, "highest_NQR_line_MHz": 3.79}, "Sr2": {"Vzz_1e21_V_per_m2": -0.42, "asymmetry": 0.0, "isotope": "87Sr", "quadrupole_coupling_size_MHz": 3.06, "highest_NQR_line_MHz": 0.511}, "Ca": {"Vzz_1e21_V_per_m2": 0.04, "asymmetry": 0.0, "isotope": "43Ca", "quadrupole_coupling_size_MHz": 0.043, "highest_NQR_line_MHz": 0.009}, "Al1": {"Vzz_1e21_V_per_m2": -1.18, "asymmetry": 0.0, "Vzz_axis": "along c", "isotope": "27Al", "quadrupole_coupling_size_MHz": 4.19, "highest_NQR_line_MHz": 1.26}, "Al2": {"Vzz_1e21_V_per_m2": 0.61, "asymmetry": 0.45, "Vzz_axis": "at right angles to c", "isotope": "27Al", "quadrupole_coupling_size_MHz": 2.15, "highest_NQR_line_MHz": 0.621}, "Sn": {"Vzz_1e21_V_per_m2": 1.6, "asymmetry": 0.0}}}, "structure": {"cell": {"a": 5.731, "c": 10.691}, "sites": [["Sr", "1a", 0, 0, 0], ["Sr", "2h", "1/3", "2/3", 0.3234], ["Ca", "2i", "2/3", "1/3", 0.1925], ["Al", "2g", 0, 0, 0.3037], ["Al", "3k", 0.8285, 0.1715, 0.5], ["Sn", "1c", "1/3", "2/3", 0]], "relaxed_in": "r²SCAN", "starting_structure": "a calculated one from the Open Quantum Materials Database"}, "ground_state": {"method": "r²SCAN", "program": "dft", "energy_above_hull_meV_per_atom": 61, "magnetic_order": "none"}, "notes_on_the_results": {"notes": ["By Löwdin's projections, Al1's p orbital along the axis of Vzz holds 0.83 electrons, and the two across it 0.78 each on average; Al2's p orbital along the axis of Vzz holds 0.66 electrons, and the two across it 0.79 each on average. These counts move charge from anions to cations, so they compare only between sites with like neighbours, and to about 0.03 electron. In our tests an imbalance of under 0.2 electron followed the gradient poorly.", "At Sr1, Sr2, Ca and Sn, a coarser mesh of k-points may change the gradient by up to a quarter, or by 0.04 × 10²¹ V/m² where it is small."]}, "run_times": {"this_property": ["r²SCAN single point with electric field gradients (11 atoms, 726 k-points): 9 s on 16 vCPUs (AMD EPYC).", "r²SCAN single point with electric field gradients (11 atoms, 405 k-points): 21 s on 4 vCPUs (AMD EPYC).", "r²SCAN single point (11 atoms, 405 k-points): 27 s on 4 vCPUs (AMD EPYC).", "Together these used 5.6 vCPU-minutes."]}}